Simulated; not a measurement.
{"formula": "Na2BeBr4", "space_group": "Pnma", "property": "relaxed structure and formation energy", "method": {"name": "r²SCAN+rVV10", "program": "dft"}, "notes": ["A learned potential took the relaxation's first steps, and DFT finished it. No distortion of lower symmetry was looked for, except any that an order of spins or orbitals brings, so the crystal may be unstable against one.", "The hull is built from a list of measured and predicted phases of these elements, in the same method. Most of those were relaxed by a learned potential and then loosely by DFT, which in a few left the potential's cell as it was.", "A label such as Na1 counts that element's sites, in the structure's order.", "The formation energy is relative to bcc Na, hcp Be and solid Br₂.", "Our list of phases has no other structure of this formula, so none was compared.", "The gap of a halide in r²SCAN+rVV10 is typically 25 to 35% too narrow, by our tests."], "structure": {"cell": {"a": 13.906, "b": 8.428, "c": 6.464}, "sites": [["Na", "4a", 0, 0, 0], ["Na", "4c", 0.2297, 0.25, 0.4781], ["Be", "4c", 0.4089, 0.25, 0.8982], ["Br", "4c", 0.0572, 0.25, 0.7253], ["Br", "4c", 0.4095, 0.25, 0.2346], ["Br", "8d", 0.166, 0.5408, 0.2701]], "relaxed_in": "r²SCAN+rVV10", "before_relaxation": {"source": "a guess, made by putting other elements into another crystal's structure, and relaxing or resizing it with learned potentials", "space_group": "Pnma", "cell": {"a": 14.216, "b": 8.481, "c": 6.504}, "sites": [["Na", "4a", 0, 0, 0], ["Na", "4c", 0.2283, 0.25, 0.4841], ["Be", "4c", 0.4077, 0.25, 0.9027], ["Br", "4c", 0.0531, 0.25, 0.7203], ["Br", "4c", 0.407, 0.25, 0.2376], ["Br", "8d", 0.165, 0.5424, 0.2733]]}}, "values": {"formation_energy_eV_per_atom": -1.518, "energy_above_hull_meV_per_atom": 0, "cohesive_energy_eV_per_atom": 3.24, "band_gap_eV": 5.31, "gap_is_direct": true, "least_direct_gap_eV": 5.31, "density_g_per_cm3": 3.28, "volume_Å3_per_atom": 27.05, "magnetic_order": "none", "dimensions_of_bonding": 3, "is_polar": false, "nearest_neighbours_Å": {"Be–Br": 2.17, "Na–Br": 2.87}, "neighbours": {"Na1": "6 Br (2 at 2.87, 2 at 2.91 and 2 at 2.99 Å) [NaBr₆ octahedron, angles 76 to 104°]", "Na2": "6 Br at 2.88 to 2.96 Å [NaBr₆ octahedron, angles 73 to 113°]", "Be": "4 Br (1 at 2.17 and 3 at 2.21 Å) [BeBr₄ tetrahedron, angles 106 to 112°]", "Br1": "1 Be at 2.21 Å and 3 Na (2 at 2.87 and 1 at 2.88 Å)", "Br2": "1 Be at 2.17 Å and 3 Na (1 at 2.95 and 2 at 2.99 Å)", "Br3": "1 Be at 2.21 Å and 3 Na (1 at 2.91, 1 at 2.93 and 1 at 2.96 Å)"}, "shortest_distances_of_other_pairs_Å": {"Na–Be": 3.56}, "lowest_mixture_of_other_formulas": [{"formula": "NaBr", "space_group": "Fm-3m", "share_of_atoms": 0.571, "formation_energy_eV_per_atom": -1.8, "structure_is_from": "the Materials Project"}, {"formula": "BeBr2", "space_group": "Ibam", "share_of_atoms": 0.429, "formation_energy_eV_per_atom": -1.137, "structure_is_from": "the Materials Project"}], "energy_above_that_mixture_meV_per_atom": -2}, "notes_on_the_results": {"notes": ["Through its 6 Br, Na1 shares edges with 4 Na and 2 Be, and corners with 4 Na (Na–Br–Na 115 to 125°) and 2 Be. Through its 6 Br, Na2 shares edges with 2 Na and 1 Be, and corners with 8 Na (Na–Br–Na 115 to 130°) and 4 Be. Through its 4 Br, Be shares edges with 3 Na, and corners with 6 Na.", "The relaxed crystal is itself among the listed phases, one built by analogy with a form of Na₂ZnBr₄.", "No moments survive from a start with parallel spins.", "The band gap is direct, at Γ."], "on_the_method": {"known_error": "On compounds with a large volume per atom in our tests, it missed measured formation enthalpies by 0.06 eV per atom and volumes by 1.7% on average. Its competing phases and elements may have used any of our builds. Put on one zero, their energies agreed within 0.13 meV per atom in nine of ten, but about one magnetic run in fifty ended in another state."}}, "run_times": {"relaxation_and_ground_state": ["The learned potential PET-MAD, first guess at the structure, which DFT may not use (28 atoms): 12 s on 4 vCPUs (AMD EPYC).", "r²SCAN+rVV10 single point, 2 runs (28 atoms): 10 s (48 k-points) and 12 s (12 k-points, spin-polarised) on 16 vCPUs (Intel Xeon).", "r²SCAN+rVV10 relaxation (28 atoms, 12 k-points, 5 steps): 17 s on 16 vCPUs (Intel Xeon).", "r²SCAN+rVV10 single point with band energies, 2 runs (28 atoms, 18 k-points): 12 s (bands at 7 k-points) and 34 s (bands at 80 k-points) on 16 vCPUs (Intel Xeon).", "Together these used 23 vCPU-minutes."]}}